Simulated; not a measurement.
{"material": "amorphous SiO₂/largely crystalline HfO₂ with an oxide layer of Li, at 10.9×10¹⁴ cations/cm²", "family": "thinner and thicker dipole layers between amorphous silica and largely crystalline hafnia", "design": {"dopant": "Li", "codopant": null, "share": 50, "cations": 12}, "added_cations_1e14_per_cm2": {"Li": 10.88}, "method": "Learned potentials made this structure. NEP89 quenched the two films, and PET-MAD relaxed them, and then, with every mass set to 25 u, melted the middle of the stack at 5000 K, held it at 3200 K for 4.5 ps, cooled it to 1400 K in 9 ps and then to 100 K, and relaxed it. r²SCAN at 500 eV (PAW, Γ point, dipole correction) then relaxed it for up to 12 steps, towards 0.12 eV/Å. Atoms tagged 0 stayed where the potentials put them, and those tagged 2 moved as one body. The undoped stacks' and crystalline oxides' values were calculated beforehand in the DFT code, with the same PAW files. A threshold shift is the vacuum step of a blank, which is the same stack with a layer of HfO₂, less this stack's. The blank's layer has as many cations as this one. What HSE06 adds to the blank is taken from a blank with eight. No cell was tested for whether bonds still join the silica to the hafnia.", "check_against_measurements": "At this dose the method failed its check. With La, Al and Y, mean shifts from the blank were 0.37 V off, where predicting no shift gives 0.29, though the three came out in the measured order. From the stack with no layer, which wasn't the check's zero, they were 0.20 V off. The measured values were interpolated or scaled from other doses, and the other elements and quantities are unchecked at this one. No measured shift was compared for Li.", "limits": "There is no silicon channel, gate metal or fixed charge, and the layer was put at the interface by hand. The potentials have no explicit long-range electrostatics. PET-MAD's energies favour large dipoles more than r²SCAN's do, so it probably exaggerates differences between layers. The slab's free faces can set its gap. The melt's height is fixed by an assumed volume for each oxide, which the added thickness mostly repeats.", "note": "This is one small glass. Its step scatters from glass to glass by 0.6 to 1.2 V, depending on the layer, so only the mean of many is a prediction. A state's shares are as the DFT code divides it among the atoms, and another division would give other shares.", "zero_of_the_shifts": "The blank only adds HfO₂ to HfO₂, which should shift nothing, yet its vacuum step lies 0.41 ± 0.05 V from that of the stack with no layer, for an unknown cause. So the zero of these shifts is unsure by about that much, and those from the blank were mostly more negative than the measured ones.", "threshold_shift_of_all_cells_V": {"mean": -1.073, "standard_error": 0.085, "cells": 125, "mean_from_the_stack_with_no_layer": -0.671}, "r2SCAN": {"vacuum_step_hafnia_less_silica_eV": -0.951, "slab_gap_eV": 4.275, "highest_filled_state_shares": {"Si": 0.0, "O": 0.95, "Hf": 0.05, "Li": 0.0}, "lowest_empty_state_shares": {"Si": 0.0, "O": 0.46, "Hf": 0.49, "Li": 0.05}, "threshold_shift_V": -0.706, "largest_force_left_eV_per_angstrom": 0.094, "dopants": {"Li": {"effective_coordination_number": 3.38, "oxygen_bond_angstrom": 1.956, "share_of_its_oxygens_on_Si": 0.5, "share_of_its_oxygens_on_Hf": 0.72}}, "Si_O_Si_bridges": 40, "oxygens_on_one_Si": 16, "O_O_bonds": 0}, "structure_from_the_learned_potentials": {"cell_angstrom": [10.5, 10.5, 28.0], "elements": "Si O Si Si Si O O O O Si O O Si O O O O O Si O O Si O O Si Si O Si O Si O O O O Si O O Si O Si O O O Si Si O Si Si Si O Si O O O Si O O O O O O O O Si O O O O O Si O O Hf O Hf O O O O O O Hf O O O Hf Hf O Hf O O Hf Hf Hf O O Hf O Hf O O Hf Hf Hf O Hf O O O Hf O O Hf Hf Hf O O O O O O Hf O O Hf O O O O O O O O O O Hf O O Hf Hf O O O O Li Li O Li Li Li O O Li O Li Li O Li Li Li Li O", "tags": "000010011100010000011100110110011101101110000110110000111001101111001000221212122212212122222111211121122122221122122121122111222221111112111111111111111111111111", "positions_angstrom": [[8.664, 9.329, 6.429], [10.185, 8.838, 6.368], [7.684, 6.596, 6.282], [7.259, 2.282, 8.708], [0.521, 7.522, 12.62], [2.057, 10.131, 6.35], [5.978, 1.662, 7.915], [2.411, 4.917, 11.567], [4.171, 6.137, 13.265], [2.707, 2.324, 9.318], [9.453, 3.037, 5.436], [3.985, 9.291, 7.826], [4.941, 5.082, 6.456], [8.156, 7.72, 10.118], [10.035, 4.465, 7.685], [1.264, 8.725, 8.414], [8.048, 9.364, 7.949], [1.68, 3.224, 8.482], [7.469, 8.053, 8.749], [5.064, 9.502, 10.345], [3.247, 7.758, 9.792], [1.134, 0.685, 11.336], [6.226, 5.941, 5.939], [8.746, 0.332, 5.819], [5.155, 4.342, 9.439], [3.896, 4.912, 12.219], [8.416, 2.32, 7.593], [8.419, 0.988, 11.332], [4.05, 3.176, 9.534], [5.539, 1.998, 6.369], [4.389, 0.881, 6.098], [0.162, 5.939, 12.544], [0.882, 7.776, 11.032], [7.91, 1.512, 9.908], [3.386, 0.126, 7.14], [1.91, 1.979, 10.679], [0.296, 4.967, 10.083], [2.026, 5.938, 6.303], [1.668, 7.87, 13.72], [5.737, 10.339, 11.551], [6.675, 3.718, 9.31], [6.88, 1.986, 5.446], [7.811, 8.13, 5.681], [4.512, 8.522, 9.127], [0.859, 4.606, 8.599], [1.483, 2.484, 14.855], [1.041, 3.9, 15.502], [1.22, 8.806, 6.793], [0.804, 4.696, 11.673], [5.006, 5.079, 10.924], [9.922, 4.499, 6.056], [8.8, 5.603, 5.66], [1.813, 5.718, 7.904], [5.887, 7.891, 8.608], [8.288, 7.709, 13.949], [0.174, 3.476, 12.423], [5.422, 1.408, 11.498], [4.932, 5.23, 8.059], [3.539, 5.602, 5.837], [1.913, 10.006, 10.538], [1.412, 3.454, 17.044], [0.9, 5.006, 5.539], [5.23, 9.798, 13.006], [1.794, 8.531, 9.93], [7.412, 10.182, 11.555], [1.397, 0.652, 12.89], [4.967, 3.49, 6.145], [1.839, 7.519, 6.05], [8.041, 8.853, 15.073], [8.409, 1.913, 6.022], [7.998, 6.759, 7.897], [3.024, 1.074, 8.383], [6.375, 5.214, 21.039], [7.486, 3.464, 20.748], [5.252, 0.002, 18.43], [10.208, 10.462, 20.551], [1.023, 5.257, 18.934], [7.817, 1.715, 22.562], [8.957, 4.724, 18.175], [5.008, 1.712, 22.514], [10.207, 3.457, 20.546], [3.71, 10.462, 22.137], [4.157, 3.477, 12.947], [2.238, 10.461, 20.745], [7.488, 10.466, 20.749], [2.385, 1.542, 16.618], [1.123, 1.711, 21.028], [9.199, 1.933, 17.995], [1.125, 8.712, 21.03], [2.566, 8.713, 22.56], [2.566, 1.714, 22.553], [8.963, 3.462, 22.135], [1.125, 5.21, 21.028], [10.456, 3.449, 18.475], [1.132, 1.723, 18.942], [8.579, 9.744, 18.162], [6.376, 8.716, 21.037], [4.316, 8.349, 15.18], [8.364, 5.311, 16.384], [0.905, 0.13, 16.739], [4.959, 10.464, 20.554], [5.258, 6.564, 18.077], [0.446, 7.017, 18.2], [8.962, 10.464, 22.137], [7.819, 5.213, 22.564], [2.941, 6.82, 15.122], [10.26, 1.713, 22.507], [5.009, 5.213, 22.513], [2.237, 6.962, 20.746], [6.372, 1.715, 21.038], [6.214, 10.239, 16.622], [9.293, 7.178, 17.129], [3.711, 6.961, 22.138], [3.708, 3.462, 22.137], [10.276, 0.216, 18.374], [10.206, 6.961, 20.547], [5.009, 8.711, 22.51], [6.924, 3.82, 16.649], [2.566, 5.212, 22.559], [4.37, 5.655, 16.43], [6.174, 1.707, 18.849], [8.965, 6.962, 22.138], [7.819, 8.718, 22.564], [9.939, 4.217, 15.523], [5.257, 3.838, 15.667], [5.676, 1.805, 14.661], [4.958, 6.962, 20.554], [10.261, 5.21, 22.503], [4.958, 3.462, 20.555], [2.238, 3.464, 20.742], [10.261, 8.707, 22.506], [7.018, 7.56, 12.985], [0.888, 8.832, 18.888], [5.961, 8.538, 18.65], [3.486, 0.08, 17.707], [7.63, 8.594, 16.978], [6.026, 5.078, 18.93], [7.487, 6.965, 20.754], [4.957, 10.247, 14.954], [6.145, 2.62, 12.965], [1.921, 7.333, 16.821], [6.792, 6.712, 16.858], [6.452, 4.312, 13.996], [3.191, 0.534, 15.023], [9.036, 6.158, 9.569], [9.592, 4.78, 13.658], [9.99, 0.618, 11.138], [4.797, 3.212, 18.691], [1.795, 9.897, 14.158], [8.079, 8.461, 11.663], [8.617, 6.258, 14.573], [8.062, 2.024, 12.518], [0.186, 2.004, 13.502], [4.107, 2.716, 16.846], [5.142, 7.889, 13.277], [6.349, 5.87, 13.051], [1.903, 5.113, 14.923], [2.718, 1.99, 13.452], [7.384, 3.68, 18.649], [7.486, 1.613, 17.304], [2.127, 9.228, 17.394], [9.585, 8.226, 13.006]]}, "structure_after_r2SCAN": {"cell_angstrom": [10.5, 10.5, 28.0], "elements": "Si O Si Si Si O O O O Si O O Si O O O O O Si O O Si O O Si Si O Si O Si O O O O Si O O Si O Si O O O Si Si O Si Si Si O Si O O O Si O O O O O O O O Si O O O O O Si O O Hf O Hf O O O O O O Hf O O O Hf Hf O Hf O O Hf Hf Hf O O Hf O Hf O O Hf Hf Hf O Hf O O O Hf O O Hf Hf Hf O O O O O O Hf O O Hf O O O O O O O O O O Hf O O Hf Hf O O O O Li Li O Li Li Li O O Li O Li Li O Li Li Li Li O", "tags": "000010011100010000011100110110011101101110000110110000111001101111001000221212122212212122222111211121122122221122122121122111222221111112111111111111111111111111", "positions_angstrom": [[8.664, 9.329, 6.429], [10.185, 8.838, 6.368], [7.684, 6.596, 6.282], [7.259, 2.282, 8.708], [0.629, 7.488, 12.589], [2.057, 10.131, 6.35], [5.978, 1.662, 7.915], [2.481, 4.871, 11.514], [4.281, 6.121, 13.182], [2.722, 2.329, 9.31], [9.453, 3.037, 5.436], [3.985, 9.291, 7.826], [4.941, 5.082, 6.456], [8.176, 7.697, 10.102], [10.035, 4.465, 7.685], [1.264, 8.725, 8.414], [8.048, 9.364, 7.949], [1.68, 3.224, 8.482], [7.469, 8.053, 8.749], [5.066, 9.499, 10.332], [3.268, 7.719, 9.764], [1.188, 0.641, 11.309], [6.226, 5.941, 5.939], [8.746, 0.332, 5.819], [5.172, 4.335, 9.416], [3.966, 4.872, 12.171], [8.416, 2.32, 7.593], [8.5, 0.95, 11.273], [4.07, 3.171, 9.51], [5.539, 1.998, 6.369], [4.389, 0.881, 6.098], [0.285, 5.904, 12.552], [0.927, 7.734, 10.994], [7.976, 1.544, 9.886], [3.386, 0.126, 7.14], [1.967, 1.948, 10.682], [0.318, 4.963, 10.085], [2.026, 5.938, 6.303], [1.786, 7.854, 13.666], [5.816, 10.337, 11.486], [6.694, 3.721, 9.286], [6.88, 1.986, 5.446], [7.811, 8.13, 5.681], [4.512, 8.522, 9.127], [0.859, 4.606, 8.599], [1.647, 2.441, 14.743], [1.263, 3.879, 15.36], [1.22, 8.806, 6.793], [0.876, 4.667, 11.652], [5.06, 5.078, 10.883], [9.922, 4.499, 6.056], [8.8, 5.603, 5.66], [1.813, 5.718, 7.904], [5.887, 7.891, 8.608], [8.403, 7.65, 13.866], [0.216, 3.446, 12.38], [5.521, 1.406, 11.4], [4.932, 5.23, 8.059], [3.539, 5.602, 5.837], [1.993, 9.97, 10.529], [1.697, 3.466, 16.895], [0.9, 5.006, 5.539], [5.368, 9.805, 12.955], [1.83, 8.508, 9.911], [7.483, 10.151, 11.442], [1.407, 0.59, 12.867], [4.967, 3.49, 6.145], [1.839, 7.519, 6.05], [8.215, 8.813, 14.97], [8.409, 1.913, 6.022], [7.998, 6.759, 7.897], [3.024, 1.074, 8.383], [6.716, 5.17, 20.87], [7.828, 3.42, 20.58], [5.53, -0.018, 18.279], [10.549, 10.418, 20.382], [1.329, 5.223, 18.782], [8.158, 1.671, 22.394], [9.235, 4.699, 18.094], [5.349, 1.668, 22.346], [10.548, 3.413, 20.378], [4.052, 10.417, 21.969], [4.251, 3.435, 12.872], [2.58, 10.417, 20.577], [7.829, 10.422, 20.58], [2.612, 1.536, 16.513], [1.464, 1.667, 20.859], [9.514, 1.892, 17.837], [1.466, 8.667, 20.862], [2.908, 8.668, 22.392], [2.907, 1.67, 22.385], [9.304, 3.418, 21.967], [1.466, 5.166, 20.86], [10.744, 3.422, 18.316], [1.471, 1.68, 18.743], [8.883, 9.718, 18.006], [6.717, 8.672, 20.868], [4.472, 8.341, 15.079], [8.598, 5.304, 16.318], [1.181, 0.05, 16.562], [5.3, 10.42, 20.386], [5.508, 6.528, 17.974], [0.677, 6.975, 18.095], [9.303, 10.42, 21.969], [8.16, 5.169, 22.396], [3.127, 6.794, 15.011], [10.602, 1.668, 22.338], [5.35, 5.169, 22.345], [2.578, 6.917, 20.578], [6.714, 1.671, 20.869], [6.483, 10.219, 16.49], [9.524, 7.144, 17.021], [4.052, 6.917, 21.97], [4.05, 3.417, 21.969], [10.584, 0.166, 18.216], [10.547, 6.916, 20.378], [5.35, 8.667, 22.342], [7.178, 3.796, 16.51], [2.907, 5.167, 22.391], [4.596, 5.632, 16.329], [6.495, 1.668, 18.686], [9.306, 6.918, 21.97], [8.16, 8.674, 22.396], [10.169, 4.214, 15.438], [5.482, 3.831, 15.584], [5.86, 1.785, 14.574], [5.299, 6.918, 20.385], [10.602, 5.166, 22.335], [5.299, 3.418, 20.387], [2.579, 3.419, 20.574], [10.602, 8.663, 22.338], [7.125, 7.528, 12.915], [1.199, 8.789, 18.739], [6.253, 8.514, 18.517], [3.782, 0.029, 17.506], [7.87, 8.563, 16.877], [6.318, 5.037, 18.77], [7.828, 6.921, 20.586], [5.12, 10.246, 14.899], [6.255, 2.6, 12.879], [2.129, 7.269, 16.703], [7.023, 6.689, 16.745], [6.556, 4.306, 13.855], [3.372, 0.558, 14.875], [9.032, 6.138, 9.559], [9.665, 4.717, 13.588], [10.058, 0.559, 11.042], [5.132, 3.161, 18.543], [1.826, 9.913, 14.228], [8.192, 8.467, 11.624], [8.744, 6.2, 14.48], [8.168, 1.955, 12.488], [0.273, 1.981, 13.488], [4.357, 2.673, 16.748], [5.263, 7.907, 13.202], [6.398, 5.866, 12.932], [2.141, 5.062, 14.752], [2.845, 1.889, 13.36], [7.675, 3.589, 18.493], [7.794, 1.523, 17.123], [2.405, 9.161, 17.233], [9.688, 8.186, 12.931]]}, "run_times": ["melt and quench of 2 cells with the learned potential PET-MAD, 64 runs (162 atoms): 2,382 to 5,534 s each on 4 vCPUs (AMD EPYC, Intel Xeon).", "r²SCAN relaxation, 125 runs (162 atoms): 84 to 815 s each on 16 vCPUs (AMD EPYC, Intel Xeon).", "HSE06 single point, 4 runs (162 atoms): 413 to 590 s each on 16 vCPUs (AMD EPYC)."]}